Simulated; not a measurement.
{"series": "Pb on B's site in different crystals", "what_changes": "the host, in order of its band gap", "about": "These values are gathered from the members' own records, and the series may have further members that aren't given here. A pair of members is compared in the methods that have both. The methods disagree on it if two put it in opposite orders, each by more than any stated margin, and it's otherwise too close to tell if one is within that margin. Signs are counted likewise. A percentage is null where the mean size is within the margin. Agreement between methods doesn't show that they're right.", "quantities": [{"quantity": "the donor level, at which it stops being positive, in eV below the conduction-band bottom", "methods_and_checks": ["Each member is one guest atom in a supercell at one k-point, corrected for the cell's size, and usually by a larger cell in r²SCAN, which in narrow gaps has four. With VASP its structures were searched for in PBEsol and relaxed in r²SCAN, with rVV10 where that is named. The hybrids HSE06 and DD-RSH-CAM, in our DFT code, start mainly from those and from each other's, and r²SCAN's levels are set against HSE06's band edges, so the three aren't independent. Spin–orbit coupling is left out. Where an element has several sites, members may be on different ones. A value that isn't settled is left out, and the members' own records have further doubts. On 104 measured levels r²SCAN was 14% of the gap off on average, which passed our mark. It missed on 3d metals on a site and in Ge. On 105 measured levels HSE06 was 13% of the gap off on average, which passed our mark. It missed on 3d metals on a site, on interstitials and in Ge. On 98 measured levels DD-RSH-CAM was 16% of the gap off on average, which passed our mark. It missed on 3d metals on a site, on interstitials, in Ge, on single acceptors, on interstitial hydrogen and on 3d metals. The tests of the method as it's run here weren't blind: the calculation, and our rules for which values count, were refined after results on those cases had been seen, though nothing was fitted to them. In earlier blind tests against measurement, all three passed our mark on hydrogen and missed it on single donors, and r²SCAN passed it on 3d metals and missed it on single acceptors. A level in the gap is never negative, so the tally of signs says nothing here."], "members": [{"member": "BAs (F-43m)", "note": "It is probably shallower than is given in r²SCAN. A spread carrier makes it less sure in HSE06. It isn't settled in DD-RSH-CAM.", "r²SCAN": 0.09, "HSE06": 0.18}, {"member": "BP (F-43m)", "note": "It is probably shallower than is given in r²SCAN. It isn't settled in HSE06 and DD-RSH-CAM.", "r²SCAN": 0.12}, {"member": "Al7BN8 (Cm)", "r²SCAN": 2.3, "HSE06": 2.25, "DD-RSH-CAM": 2.46}, {"member": "BN (P6_3/mmc)", "note": "It isn't settled in r²SCAN+rVV10.", "HSE06": 4.17, "DD-RSH-CAM": 4.64}, {"member": "BN (F-43m)", "note": "It isn't settled in r²SCAN.", "HSE06": 0.88, "DD-RSH-CAM": 1.06}], "agreement": {"margin": 0.05, "all methods": {"on_each_member's_sign": {"agree": 4, "disagree": 0}, "on_each_pair's_order": {"agree": 4, "disagree": 0}}, "r²SCAN against HSE06": {"on_each_member's_sign": {"agree": 2, "disagree": 0}, "on_each_pair's_order": {"agree": 1, "disagree": 0}, "mean_difference": -0.02, "mean_absolute_difference_as_percent_of_the_mean_size": 5.8, "mean_absolute_difference_in_changes_between_members_as_percent_of_their_mean_size": 6.8}, "DD-RSH-CAM against HSE06": {"on_each_member's_sign": {"agree": 3, "disagree": 0}, "on_each_pair's_order": {"agree": 3, "disagree": 0}, "mean_difference": 0.287, "mean_absolute_difference_as_percent_of_the_mean_size": 11.8, "mean_absolute_difference_in_changes_between_members_as_percent_of_their_mean_size": 8.8}}}, {"quantity": "the acceptor level, at which it turns negative, in eV above the valence-band top", "methods_and_checks": ["Each member is one guest atom in a supercell at one k-point, corrected for the cell's size, and usually by a larger cell in r²SCAN, which in narrow gaps has four. With VASP its structures were searched for in PBEsol and relaxed in r²SCAN, with rVV10 where that is named. The hybrids HSE06 and DD-RSH-CAM, in our DFT code, start mainly from those and from each other's, and r²SCAN's levels are set against HSE06's band edges, so the three aren't independent. Spin–orbit coupling is left out. Where an element has several sites, members may be on different ones. A value that isn't settled is left out, and the members' own records have further doubts. On 104 measured levels r²SCAN was 14% of the gap off on average, which passed our mark. It missed on 3d metals on a site and in Ge. On 105 measured levels HSE06 was 13% of the gap off on average, which passed our mark. It missed on 3d metals on a site, on interstitials and in Ge. On 98 measured levels DD-RSH-CAM was 16% of the gap off on average, which passed our mark. It missed on 3d metals on a site, on interstitials, in Ge, on single acceptors, on interstitial hydrogen and on 3d metals. The tests of the method as it's run here weren't blind: the calculation, and our rules for which values count, were refined after results on those cases had been seen, though nothing was fitted to them. In earlier blind tests against measurement, all three passed our mark on hydrogen and missed it on single donors, and r²SCAN passed it on 3d metals and missed it on single acceptors. A level in the gap is never negative, so the tally of signs says nothing here."], "members": [{"member": "BAs (F-43m)", "note": "None is counted, though there may be one, in r²SCAN and HSE06. It isn't settled in DD-RSH-CAM."}, {"member": "BP (F-43m)", "note": "None is counted, though there may be one, in r²SCAN. It isn't settled in HSE06 and DD-RSH-CAM."}, {"member": "Al7BN8 (Cm)", "r²SCAN": 2.95, "HSE06": 2.83, "DD-RSH-CAM": 3.49}, {"member": "BN (P6_3/mmc)", "note": "It rests on a trapped carrier's orbital in r²SCAN+rVV10.", "r²SCAN+rVV10": 2.27, "HSE06": 2.13, "DD-RSH-CAM": 3.01}, {"member": "BN (F-43m)", "note": "None is counted, though there may be one, in each method."}], "agreement": {"margin": 0.05, "all methods": {"on_each_member's_sign": {"agree": 2, "disagree": 0}, "on_each_pair's_order": {"agree": 1, "disagree": 0}}, "DD-RSH-CAM against HSE06": {"on_each_member's_sign": {"agree": 2, "disagree": 0}, "on_each_pair's_order": {"agree": 1, "disagree": 0}, "mean_difference": 0.77, "mean_absolute_difference_as_percent_of_the_mean_size": 31.0, "mean_absolute_difference_in_changes_between_members_as_percent_of_their_mean_size": 31.4}}}, {"quantity": "formation energy from the elements at 0 K, with the Fermi level in mid-gap, in eV", "methods_and_checks": ["The guest comes from its element at 0 K, and any atom that it replaces returns to its own, so no compound limits their chemical potentials. The Fermi level is in the middle of HSE06's gap, and each method has its own lowest charge there. The elements have r²SCAN's structures and magnetic orders in each method, but for weak moments and moves worth under 0.05 eV, and any change that r²SCAN found in a larger supercell is added in each. Unless it's noted otherwise, the r²SCAN and rev-vdW-DF2 values are VASP's, shifted by our DFT code's difference from it on single points in r²SCAN. The HSE06 value comes from the same code and supercells as its levels, with no dispersion forces. The rev-vdW-DF2 value comes from single points in VASP on r²SCAN's structures and spins, at each charge within 0.5 eV of the lowest in r²SCAN. HSE06's and rev-vdW-DF2's formation energies haven't been checked against measurements."], "members": [{"member": "BAs (F-43m)", "r²SCAN": 5.0, "HSE06": 4.89, "rev-vdW-DF2": 5.14}, {"member": "BP (F-43m)", "r²SCAN": 6.5, "rev-vdW-DF2": 6.57}, {"member": "Al7BN8 (Cm)", "r²SCAN": 3.36, "HSE06": 3.47, "rev-vdW-DF2": 3.77}, {"member": "BN (P6_3/mmc)", "r²SCAN+rVV10": 8.28, "HSE06": 8.8, "rev-vdW-DF2": 8.0}, {"member": "BN (F-43m)", "r²SCAN": 14.63, "HSE06": 14.53, "rev-vdW-DF2": 14.61}], "agreement": {"margin": 0.1, "all methods": {"on_each_member's_sign": {"agree": 5, "disagree": 0}, "on_each_pair's_order": {"agree": 9, "disagree": 0}}, "r²SCAN against rev-vdW-DF2": {"on_each_member's_sign": {"agree": 4, "disagree": 0}, "on_each_pair's_order": {"agree": 6, "disagree": 0}, "mean_difference": -0.15, "mean_absolute_difference_as_percent_of_the_mean_size": 2.1, "mean_absolute_difference_in_changes_between_members_as_percent_of_their_mean_size": 4.0}, "HSE06 against rev-vdW-DF2": {"on_each_member's_sign": {"agree": 4, "disagree": 0}, "on_each_pair's_order": {"agree": 6, "disagree": 0}, "mean_difference": 0.0425, "mean_absolute_difference_as_percent_of_the_mean_size": 4.5, "mean_absolute_difference_in_changes_between_members_as_percent_of_their_mean_size": 9.8}}}]}